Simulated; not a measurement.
{"formula": "La2HfN2Se2", "space_group": "I4/mmm", "property": "Seebeck coefficient against doping and temperature", "of": {"carriers": "holes"}, "method": {"name": "Boltzmann equation at a constant relaxation time, on r²SCAN's bands with spin–orbit coupling", "program": "The DFT code and BoltzTraP2 26.3.1", "known_error": "In our only tests with gaps over 1 eV in r²SCAN, on three oxides and TiCoSb, whose gaps reach 2.2 eV, it fell short of all 14 measured coefficients, typically by a third."}, "notes": ["BoltzTraP2 interpolated the bands from 105 k-points that symmetry leaves distinct, and misses further points near the edges by about 2 meV.", "Each mass is that of one parabolic band with as many holes and the same conductivity or Seebeck coefficient. Those are of the holes alone, and count the undoped crystal's own among them.", "The values without an axis are for grains of all orientations side by side.", "While one sign of carrier conducts, the coefficient depends on how the relaxation time changes with energy, and not on its length. The second set of values has scattering in proportion to the density of states, which in doped crystals missed measurements by more, nearly always falling short, and sometimes had the wrong sign.", "Doping only moves the Fermi level in the static crystal's bands, which is crude at 10²¹ per cm³. Phonon drag and polarons are left out, and whether the crystal can be so doped or so heated isn't calculated.", "The remaining notes are on the crystal's structure and ground state.", "The gap in r²SCAN is typically 20 to 30% too narrow, by our tests.", "With spin–orbit coupling a gap in r²SCAN is usually too narrow, so it needn't be nearer the real one than the gap without."], "caution": "Some of these results are doubtful; see the notes after them.", "values": {"net_doping_per_cm3": [1e+18, 1e+19, 1e+20, 1e+21], "seebeck_coefficient_microvolt_per_K": {"300 K": [394, 207, 79, 27], "600 K": [504, 311, 146, 53], "900 K": [555, 379, 200, 79]}, "seebeck_coefficient_with_scattering_by_density_of_states_microvolt_per_K": {"300 K": [329, 147, 29, 4], "600 K": [426, 233, 75, 10], "900 K": [477, 292, 118, 18]}, "seebeck_coefficient_by_axis_microvolt_per_K": {"a": {"300 K": [395, 208, 81, 27], "600 K": [506, 312, 148, 53], "900 K": [556, 380, 200, 78]}, "c": {"300 K": [382, 194, 58, 24], "600 K": [482, 288, 128, 61], "900 K": [544, 361, 188, 97]}}, "conductivity_over_relaxation_time_1e18_per_ohm_m_s": {"300 K": [0.07, 0.68, 5.7, 37], "600 K": [0.06, 0.59, 5.3, 36], "900 K": [0.054, 0.52, 4.8, 35]}, "conductivity_over_relaxation_time_by_axis_1e18_per_ohm_m_s": {"a": {"300 K": [0.096, 0.93, 7.9, 52], "600 K": [0.084, 0.82, 7.4, 51], "900 K": [0.075, 0.73, 6.8, 49]}, "c": {"300 K": [0.019, 0.18, 1.2, 6.4], "600 K": [0.014, 0.14, 1.0, 6.5], "900 K": [0.011, 0.11, 0.94, 6.6]}}, "undoped_seebeck_coefficient_microvolt_per_K": {"600 K": -95, "900 K": -63}, "undoped_seebeck_coefficient_with_scattering_by_density_of_states_microvolt_per_K": {"600 K": 226, "900 K": 111}, "undoped_seebeck_coefficient_by_axis_microvolt_per_K": {"a": {"600 K": -130, "900 K": -72}, "c": {"600 K": 695, "900 K": 94}}, "undoped_conductivity_over_relaxation_time_1e18_per_ohm_m_s": {"600 K": 0.00024, "900 K": 0.012}, "undoped_conductivity_over_relaxation_time_by_axis_1e18_per_ohm_m_s": {"a": {"600 K": 0.00034, "900 K": 0.017}, "c": {"600 K": 3e-05, "900 K": 0.0019}}, "undoped_carriers_of_each_sign_per_cm3": {"600 K": 1800000000000000.0, "900 K": 1.1e+17}, "fermi_level_below_the_valence_band_top_eV": {"300 K": [-0.05, 0.02, 0.14, 0.45], "600 K": [-0.17, -0.04, 0.12, 0.44], "900 K": [-0.31, -0.13, 0.08, 0.42]}, "conductivity_mass_in_electron_masses": {"300 K": [0.4, 0.41, 0.5, 0.77], "600 K": [0.47, 0.47, 0.53, 0.79], "900 K": [0.53, 0.54, 0.58, 0.82]}, "seebeck_mass_in_electron_masses": {"300 K": [0.46, 0.47, 0.59, 0.9], "600 K": [0.54, 0.55, 0.63, 0.9], "900 K": [0.63, 0.63, 0.69, 0.91]}, "highest_power_factor_over_relaxation_time_1e10_W_per_m_K2_s": {"300 K": 3.6, "600 K": 12, "900 K": 23}, "doping_at_that_power_factor_per_cm3": {"300 K": 1e+20, "600 K": 2e+20, "900 K": 4e+20}, "seebeck_coefficient_at_that_power_factor_microvolt_per_K": {"300 K": 70, "600 K": 107, "900 K": 118}, "with_a_coefficient_of_at_least_100_microvolt_per_K": {"highest_power_factor_over_relaxation_time_1e10_W_per_m_K2_s": {"300 K": 3.5}, "doping_at_that_power_factor_per_cm3": {"300 K": 5e+19}, "seebeck_coefficient_at_that_power_factor_microvolt_per_K": {"300 K": 103}}, "gap_of_these_bands_eV": 1.04}, "structure": {"cell": {"a": 4.275, "c": 15.422}, "sites": [["La", "4e", 0, 0, 0.3867], ["Hf", "2a", 0, 0, 0], ["N", "4c", 0, 0.5, 0], ["Se", "4e", 0, 0, 0.1772]], "relaxed_in": "r²SCAN", "starting_structure": "a calculated one from the Alexandria database"}, "ground_state": {"method": "r²SCAN", "program": "dft", "energy_above_hull_meV_per_atom": 29, "magnetic_order": "none"}, "notes_on_the_results": {"notes": ["The undoped crystal's own electrons and holes change the coefficient by 10 μV/K or more up to 10¹⁸ per cm³ at 900 K, and the second set's often at heavier doping and lower temperature too. Those values hang on the gap, and on giving electrons and holes the same relaxation time. r²SCAN usually makes a gap too narrow. HSE06 gives these bands a gap of 1.59 eV.", "The bands have a gap of 1.04 eV, against a gap of 1.19 eV without spin–orbit coupling. r²SCAN puts empty f bands too low and filled ones too high, so these results would be unreliable if the narrow f bands of La lay near a band edge, which this calculation doesn't tell.", "Within 0.3 eV of their top, the valence bands have maxima at Γ (one valley) and at Γ (one valley, 0.21 eV lower).", "The undoped values hang on the gap, and the coefficient above all on the assumption that electrons and holes have the same relaxation time. At 600 and 900 K the two sets disagree even in its sign, so the bands alone don't settle it. At 600 K they hold only for a perfect crystal, since a real one's defects can outnumber so few carriers. At 300 K the gap is too wide for the sums to give them.", "The highest power factor is sought among the dopings of 10¹⁷ to 10²¹ per cm³ that give the coefficient the carriers' own sign, and leave the Fermi level within 0.5 eV of the gap. At 300 K its coefficient is under 100 μV/K in size, so the carriers' own conduction of heat would leave a poor thermoelectric."]}, "run_times": {"this_property": ["r²SCAN+SOC single point with band energies, 3 runs (7 atoms, 64 k-points): from 7 s (bands at 40 k-points) to 25 s (bands at 38 k-points) on 16 vCPUs (AMD EPYC), summing to 42 s.", "BoltzTraP2, band interpolation and Boltzmann transport (7 atoms, 9 bands, 105 irreducible k-points): 6 s on 4 vCPUs (AMD EPYC).", "BoltzTraP2, band interpolation and search for valleys (7 atoms, 9 bands, 105 irreducible k-points): 5 s on 4 vCPUs (AMD EPYC).", "Together these used 12 vCPU-minutes."]}}